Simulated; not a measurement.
{"property": "migration barrier, by several methods", "host": "YOF", "host_structure": "rhombohedral", "defect": "interstitial P", "charge": -1, "unpaired_electrons": 0, "definition": "The highest point of the lowest path that was found on which the guest can travel without end in at least one direction, counted from the defect's lowest form (a form is a relaxed local minimum), at a fixed charge and spin. As for diffusion in equilibrium, the path needn't pass through that form, though a guest that starts there has to get out of it first. The guest may take a host atom's site while that atom stays beside it (within 3.3 Å for the lowest form, unless the path has a lower one, and about 4.7 Å on the way, or 0.3 Å more in the larger cell). It leaves out the energy to form the defect, and any trapping at others. That path is r²SCAN's, for travel in all three dimensions. A rough first look in r²SCAN tried the charges +5, +3, +1 and −1. This one was taken as the lowest of those over part of the gap. It needn't be the stable one at a given Fermi level.", "in_every_method": "The structures are r²SCAN's, in fixed supercells on the host's r²SCAN lattice, and the other methods' values are at those. A method shares the doubts of those that it builds on. There is no zero-point, thermal or spin–orbit term, and the two functionals have no added dispersion term. The values are for supercells with no spin polarisation, and a state with opposite moments on two parts of the defect can be lower. A charged cell has a uniform background, and no correction, which would nearly cancel in a barrier.", "check_against_measurements": "The only measured barriers of interstitials in oxides were of H, Li and He in TiO₂, SnO₂ and In₂O₃. The methods agreed far better with each other than with those. The search can miss a lower form or path, which no later method would mend, and a measured barrier can include trapping or be along a harder direction.", "methods": [{"method": "r²SCAN", "program": "dft", "how": "Plane-wave PAW DFT, on the host's r²SCAN lattice, with the supercell fixed and all atoms free. Forms were relaxed from many starts and joined by climbing-image elastic bands, in r²SCAN at 420 eV, in 96 sites with one mean-value k-point. The search then went on from its low forms and hops in 288 sites with the Γ point. In all it took 211 relaxations and 164 bands in r²SCAN. r²SCAN's barrier is from single points on the deciding structures, at 520 eV with one mean-value k-point. Those runs were made earlier, and aren't among the times below.", "known_error": "It missed 5 measured barriers in oxides by 0.42 eV on average (at worst 1.16 too low).", "barrier_eV": 1.1}, {"method": "HSE06", "program": "dft", "how": "r²SCAN's value, plus the change from r²SCAN to HSE06 in self-consistent single points, in 96 sites at 520 eV with one mean-value k-point.", "known_error": "It missed 5 measured barriers in oxides by 0.44 eV on average (at worst 1.17 too low).", "barrier_eV": 1.15}, {"method": "RPA+ on r²SCAN's orbitals", "program": "dft", "how": "r²SCAN's value, plus the change from r²SCAN to exact exchange with random-phase correlation and a local short-range correction, evaluated once on r²SCAN's orbitals. That is for the whole cell of 96 sites at 500 eV, without the cores' correlation, at the one k-point (½, ½, 0).", "known_error": "It missed 5 measured barriers in oxides by 0.47 eV on average (at worst 1.16 too low). Another k-point moved its change by up to 0.24 eV in a test with a small gap, and by 0.03 or less in four others.", "barrier_eV": 1.2, "each_run_with_its_scf": ["26.4 minutes on 32 vCPUs, with 22 GiB", "24.9 minutes on 32 vCPUs, with 22 GiB"]}, {"method": "RPA+ on HSE06's orbitals", "program": "dft", "how": "HSE06's value, plus the change from HSE06 to exact exchange with random-phase correlation and a local short-range correction, evaluated once on HSE06's orbitals. That is for the whole cell of 96 sites at 500 eV, without the cores' correlation, at the one k-point (½, ½, 0).", "known_error": "It missed 5 measured barriers in oxides by 0.47 eV on average (at worst 1.16 too low). Other k-points moved its change by up to 0.05 eV in five hops in Si and Ge.", "barrier_eV": 1.19, "each_run_with_its_scf": ["30.6 minutes on 32 vCPUs, with 29 GiB", "32.3 minutes on 32 vCPUs, with 29 GiB"]}, {"method": "CCSD(T) embedded in RPA+", "program": "dft", "how": "The value in RPA+ on HSE06's orbitals, plus the change when coupled cluster with singles, doubles and perturbative triples replaces it for a region around the defect, in the same cell and at the same k-point. It keeps about 8 to 11 virtual natural orbitals for each occupied one, with an MP2 correction for more. The rest of the crystal stays in RPA+.", "known_error": "It missed 5 measured barriers in oxides by 0.46 eV on average (at worst 1.13 too low). A larger region or more virtual orbitals moved it by up to 0.03 eV in five simple closed-shell hops.", "why_null": "It wasn't run, since a region of whole shells, with all the nearest neighbours of the atoms that change, would have over about 48 occupied orbitals, the limit that was set for these machines' memory.", "barrier_eV": null}], "structures": {"about": "r²SCAN's places in the smaller cell, in Å, of the atoms near the change, at the minimum and then at the saddle, where like atoms are paired by nearness. The saddle needn't lie beside the minimum, so the arrows needn't show a single hop, and an atom's periodic image may be nearer to the guest than the place that is shown.", "unit_cell_ang": [[3.796, 0.0, 0.0], [-1.898, 3.288, 0.0], [0.0, 0.0, 18.905]], "supercell_ang": [[-7.593, -4.384, -6.302], [0.0, 8.767, -6.302], [7.593, -4.384, -6.302]], "atoms": ["P 0.00 0.00 0.00 → 0.85 -0.53 -1.54", "O 1.19 0.80 -0.93 → -0.04 -0.02 0.18", "O 1.87 -1.18 -2.40 → 1.73 -1.04 -3.25", "Y -0.02 0.04 -2.80 → -0.36 0.16 -3.49", "Y 1.78 -3.29 -2.94 → 1.81 -3.20 -2.92", "Y -0.19 2.54 -0.14 → -0.12 2.13 -0.15", "Y -2.20 -1.32 -0.17 → -1.94 -1.03 -0.15", "Y 3.73 -0.01 -3.00 → 3.64 -0.04 -2.92", "F -0.11 0.01 -5.33 → -0.15 0.04 -5.69", "F -1.99 1.12 -3.98 → -2.21 1.23 -4.20", "O -1.98 -1.10 -2.36 → -2.08 -0.91 -2.43", "O -0.22 2.30 -2.40 → -0.30 2.18 -2.43", "Y 2.21 -1.17 -0.14 → 2.05 -1.23 0.42", "F 1.78 1.09 -3.95 → 1.61 1.32 -4.20", "F -0.11 -2.18 -3.98 → -0.38 -2.12 -4.19", "F -2.05 1.71 1.09 → -2.10 1.16 0.90", "F 3.59 -2.18 -3.97 → 3.79 -2.23 -3.98", "F 2.54 0.71 1.24 → 2.07 1.05 1.12", "F -0.61 -2.50 1.09 → 0.08 -2.39 1.12", "O 1.83 3.39 -0.60 → 1.75 3.22 -0.68", "O 1.81 -3.34 -0.61 → 1.98 -3.25 -0.65", "O 3.97 -0.02 -0.81 → 3.77 -0.16 -0.65", "Y 3.66 2.14 -0.13 → 3.67 2.11 -0.14", "F 3.67 0.05 -5.37 → 3.63 0.04 -5.36", "F 0.23 2.36 2.16 → -0.05 2.16 2.28", "F -2.20 -0.89 2.16 → -1.94 -1.10 2.28", "F 1.77 -3.27 -5.37 → 1.74 -3.23 -5.36", "F 1.81 -1.48 2.17 → 1.84 -1.11 2.62", "O 3.68 2.20 -2.39 → 3.65 2.13 -2.39", "Y 1.77 3.27 -2.90 → 1.73 3.24 -2.94"]}, "run_times": ["r²SCAN single point, in the DFT code, 2 runs (97 atoms): 12 to 13 s each on 16 vCPUs (AMD EPYC).", "HSE06 single point, in the DFT code, 2 runs (97 atoms): 63 to 73 s each on 16 vCPUs (AMD EPYC).", "RPA+ single point on r²SCAN's orbitals, in the DFT code, 2 runs (97 atoms): 1,496 to 1,585 s each on 32 vCPUs (AMD EPYC).", "RPA+ single point on HSE06's orbitals, in the DFT code, 2 runs (97 atoms): 1,836 to 1,941 s each on 32 vCPUs (AMD EPYC)."]}